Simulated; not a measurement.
{"formula": "Co(NH3)6(SeCN)Cl2", "space_group": "C2/m", "property": "Bader charges", "method": {"name": "r²SCAN+rVV10, with Bader's analysis of the density", "program": "our DFT code", "known_error": "In our tests on over 100 crystals, our DFT code's and VASP's mean charges of an element differed by 0.01 e in the median, and by about 0.3 e at most, in perchlorates, where our DFT code's match a calculation with all the electrons."}, "notes": ["Sites are numbered by element in the order of the structure's list, and are given only where an element's atoms differ by 0.05 e or more.", "A Bader charge is not an oxidation state: in a salt it's usually smaller, and in an alloy it also counts how the atoms share the space.", "Our own script averages the atoms' charges, and gives any maximum of the density on a bond between two like atoms of a non-metal or metalloid to those atoms.", "The remaining notes are on the crystal's structure and ground state.", "In a crystal of molecules, the gap in r²SCAN+rVV10 was typically 35 to 45% narrower than by G₀W₀ in our tests.", "r²SCAN puts the magnetic metals Cr, Fe and Co too low in energy beside many of their compounds, so this crystal's energy above the hull may be too high."], "values": {"mean_charges_e": {"Co": 1.31, "C": 0.71, "N": -1.16, "H": 0.43, "Se": -0.11, "Cl": -0.78}, "charges_of_unlike_sites_e": {"N1": -1.13, "N2": -1.38, "N3": -1.13, "N4": -1.13, "N5": -1.13, "H1": 0.47, "H2": 0.45, "H3": 0.42, "H4": 0.44, "H5": 0.41, "H6": 0.45, "H7": 0.44, "H8": 0.42, "H9": 0.43, "H10": 0.44}, "mean_basin_volumes_Å3": {"Co": 7.7, "C": 11.0, "N": 14.2, "H": 3.4, "Se": 34.9, "Cl": 34.3}}, "structure": {"cell": {"a": 12.822, "b": 7.066, "c": 13.85, "beta": 115.55}, "sites": [["Co", "2a", 0, 0, 0], ["Co", "2d", 0, 0.5, 0.5], ["C", "4i", 0.2291, 0, 0.8058], ["N", "4i", 0.0748, 0, 0.1565], ["N", "4i", 0.1418, 0, 0.8133], ["N", "4i", 0.3979, 0, 0.5707], ["N", "8j", 0.0919, 0.3, 0.5982], ["N", "8j", 0.108, 0.1928, 0.9976], ["H", "4i", 0.0142, 0, 0.1865], ["H", "4i", 0.3115, 0, 0.518], ["H", "8j", 0.0908, 0.3843, 0.3818], ["H", "8j", 0.039, 0.1907, 0.598], ["H", "8j", 0.0962, 0.3183, 0.0282], ["H", "8j", 0.1046, 0.22, 0.9238], ["H", "8j", 0.1317, 0.3454, 0.6761], ["H", "8j", 0.1252, 0.1165, 0.1878], ["H", "8j", 0.1523, 0.2419, 0.5776], ["H", "8j", 0.1911, 0.152, 0.0463], ["Se", "4i", 0.3659, 0, 0.7981], ["Cl", "4i", 0.1239, 0, 0.4206], ["Cl", "4i", 0.3522, 0, 0.1704]], "relaxed_in": "r²SCAN+rVV10", "starting_structure": "a measured one from the Crystallography Open Database"}, "ground_state": {"method": "r²SCAN+rVV10", "program": "our DFT code", "energy_above_hull_meV_per_atom": 3, "magnetic_order": "none"}, "run_times": {"this_property": ["Our DFT code, r²SCAN+rVV10 single point with Bader charges (60 atoms, 81 k-points): 50 s on 16 vCPUs (Intel Xeon)."]}}